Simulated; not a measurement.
{"formula": "La2Ag2O2TeSe", "space_group": "P4mm", "property": "point defect", "of": {"defect": "Te vacancy"}, "method": {"name": "DD-RSH-CAM supercell at one k-point, with the atoms held where r²SCAN left them after a search in PBEsol, and corrected for its size", "program": "VASP 6.6.1, with our DFT code for the band gap and the permittivities, and pydefect 0.10.1 for the correction", "known_error": "Seven anion vacancies' levels were 0.2 eV from measured ones on average."}, "notes": ["Charges from +2 to 0 were calculated, in a supercell of 64 atoms whose images lie 11.8 Å apart. There, at one mean-value k-point, away from Γ, VASP relaxed six defect structures with PBEsol, and then, with r²SCAN, the best at each charge that the defect held. A relaxation stops, often at its first step in the second functional, once it is predicted to gain under 4 meV more in the first or 8 meV in the second, and that gain is counted. One that runs out of steps may have up to 50 meV left. The size correction (after Kumagai and Oba) uses a static permittivity of 17 to 23 by axis.", "The remaining notes are on the crystal's structure and ground state.", "r²SCAN puts Cu's and Ag's filled d levels too high, so such a compound's gap is typically 0.6 to 1.1 eV too narrow, and can close.", "With spin–orbit coupling a gap in r²SCAN is usually too narrow, so it needn't be nearer the real one than the gap without."], "caution": "Some of these results are doubtful; see the notes after them.", "structure": {"cell": {"a": 4.183, "c": 9.701}, "sites": [["Ag", "2c", 0.5, 0, 0], ["La", "1a", 0, 0, 0.3555], ["La", "1b", 0.5, 0.5, 0.5995], ["O", "2c", 0.5, 0, 0.4788], ["Te", "1a", 0, 0, 0.7943], ["Se", "1b", 0.5, 0.5, 0.1888]], "relaxed_in": "r²SCAN", "starting_structure": "a calculated one from the Open Quantum Materials Database"}, "values": {"host_band_gap_eV": 2.36, "stable_charges": null, "transition_levels": [{"charges": "+2/+1", "above_valence_band_eV": 0.81, "below_conduction_band_eV": 1.55}, {"charges": "+1/0", "above_valence_band_eV": 0.82, "below_conduction_band_eV": 1.55}]}, "ground_state": {"method": "r²SCAN", "program": "our DFT code", "energy_above_hull_meV_per_atom": 3, "magnetic_order": "none"}, "notes_on_the_results": {"notes": ["VASP then ran DD-RSH-CAM on three of the defect's structures and on the perfect cell, with the atoms held. Those are the states that were stable in r²SCAN or might become so, and the hybrid hasn't tested any other charge. The valence-band top is the perfect cell's highest level, moved by r²SCAN's step from its k-point to the true top, and the gap of 2.4 eV is DD-RSH-CAM's by our DFT code. These values leave out spin–orbit coupling, which narrows the ground state's gap by 0.19 eV. DD-RSH-CAM's share of exact exchange falls from 100% at short range to 14% at long range, which is the inverse of the crystal's electronic permittivity, and is half way between at 0.4 Å.", "The study in r²SCAN has these doubts. A separate search, for the crystal's doping limits, found this defect lower, with a formation energy at the valence-band top of 3.55 eV at a charge of −1. So which charges are stable isn't settled, nor is any level or energy that this undercuts. The hybrid ran only on its structures, so a level beside a charge of −1 isn't settled here either.", "As the Fermi level rises through the gap, the defect's charge seems to go from +2 to +1, then 0. (+2/+1) lies 0.81 eV above the valence-band top and 1.55 eV below the conduction-band bottom. (+1/0) lies 0.82 eV above the valence-band top and 1.55 eV below the conduction-band bottom. No negative state was found to be stable in the gap.", "Counting from the valence-band top, the study from r²SCAN's energies, in HSE06's gap of 2.0 eV, has (+2/+1) at 0.55 eV; (+1/0) at 0.59 eV. That puts (+2/+1) 1.49 eV and (+1/0) 1.46 eV below HSE06's conduction-band bottom.", "At a charge of +2, its 4 nearest Ag (at first 2.89 Å away) move about 0.15 Å outwards, and its 4 nearest La (at first 3.51 Å away) move about 0.05 Å outwards. At a charge of +1, with one unpaired electron, its 4 nearest Ag (at first 2.89 Å away) move about 0.1 Å inwards, and its 4 nearest La (at first 3.51 Å away) move about 0.05 Å outwards. At a charge of 0, its 4 nearest Ag (at first 2.89 Å away) move about 0.3 Å inwards, and its 4 nearest La (at first 3.51 Å away) move about 0.05 Å outwards.", "No run was made at a negative charge, since the search stops where PBEsol shows no level of the defect's own for more electrons, so such a state isn't ruled out.", "The charge +1 is stable by only 0.01 eV, which is within this method's error, so it may not be stable at all. In our tests on nine oxides of Zn, Cd or main-group metals, DD-RSH-CAM's gap was always wider than the measured one, by 0.7 eV on average. So this gap may be too wide, and levels may lie nearer one edge or both than is given."]}, "run_times": {"this_property": ["Our DFT code, r²SCAN DFPT permittivity and Born charges with their ground state (8 atoms, 100 k-points, further k-points of its own for the field's response): 84 s on 4 vCPUs (AMD EPYC).", "Our DFT code, RPA@r²SCAN dielectric matrix at one q-point with its ground state (8 atoms, 4 k-points, 708 empty bands, 150 eV screening cutoff): 8 s on 16 vCPUs (AMD EPYC).", "Our DFT code, DD-RSH-CAM single point (8 atoms, 64 k-points): 40 s on 16 vCPUs (AMD EPYC).", "Our DFT code, DD-RSH-CAM's screened stand-in single point with band energies (8 atoms, 64 k-points, bands at 1 k-point): 59 s on 16 vCPUs (AMD EPYC).", "Our DFT code, r²SCAN single point (8 atoms, 64 k-points): 11 s on 4 vCPUs (AMD EPYC).", "Our DFT code, HSE06 single point with band energies (8 atoms, 64 k-points, bands at 1 k-point): 46 s on 16 vCPUs (AMD EPYC).", "Our DFT code, r²SCAN single point with band energies (8 atoms, 147 k-points, bands at 4 k-points): 12 s on 4 vCPUs (AMD EPYC).", "Our DFT code, r²SCAN DFPT Γ-point phonons, permittivity and Born charges with their ground state (8 atoms, 100 k-points, further k-points of its own for the field's response): 39 s on 16 vCPUs (AMD EPYC).", "pydefect, finite-size charge corrections, 8 runs: 2 s each on 4 vCPUs, summing to 16 s.", "Its runs, timed or not, include those on the perfect crystal, and the semilocal search for the defect's structures."]}}